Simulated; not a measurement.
{"formula": "K2PbUSe4", "space_group": "P2/m", "property": "refractive index and optical absorption", "method": {"name": "r²SCAN+rVV10 by independent particles, moved to HSE06's gap, without excitons, local fields, phonons or spin–orbit coupling", "program": "dft", "known_error": "We have no test on magnets, and in our tests on 54 other crystals with direct gaps over 1.2 eV, it missed the refractive index measured below the gap by 3% on average."}, "notes": ["Spin–orbit coupling, which is left out, splits a partly filled f shell, and may change the gap and this spectrum markedly.", "The onsets share the error of HSE06's gap. We have no test on such magnets, and in our tests on four magnetic dioxides of actinides HSE06 missed the measured gap by 0.3 eV on average.", "The remaining notes are on the crystal's structure and ground state.", "A partly filled 5f shell has several states in r²SCAN, and a calculation can end in one that is up to 0.1 eV per atom above the lowest, with another gap and another ranking of the magnetic orders.", "The ground state's moments on uranium are the spins alone, without the orbital moments that spin–orbit coupling brings. The real moments on uranium, and their order, may be quite different, or they may vanish.", "r²SCAN puts the filled 5f levels of uranium too high and the empty ones too low, so the real gap may be much wider than r²SCAN's.", "With spin–orbit coupling a gap in r²SCAN+rVV10 is usually too narrow, so it needn't be nearer the real one than the gap without.", "r²SCAN+rVV10 can choose the wrong magnetic order, or give one to a crystal that really has none."], "caution": "Some of these results are doubtful; see the notes after them.", "values": {"refractive_index_at_long_wavelengths": 2.38, "electronic_permittivity": 5.66, "refractive_index_at_589_nm": 2.55, "refractive_index_at_589_nm_by_polarisation": {"nearly perpendicular to the ab plane": 2.34, "at 5° from a": 2.63, "along b": 2.67}, "birefringence_at_long_wavelengths": 0.232, "birefringence_at_589_nm": 0.327, "abbe_number": null, "onset_of_direct_absorption_at_1_per_μm_eV": 2.47, "onset_above_band_gap_eV": 0.41, "onset_of_direct_absorption_at_10_per_μm_eV": 2.87, "direct_absorption_at_589_nm_per_μm": 0, "efficiency_of_an_ideal_solar_cell_0.5_μm_thick_by_direct_absorption_percent": 10.7}, "structure": {"cell": {"a": 7.539, "b": 4.321, "c": 7.859, "beta": 107.97}, "sites": [["K", "1a", 0, 0, 0], ["K", "1e", 0.5, 0.5, 0], ["Pb", "1f", 0, 0.5, 0.5], ["U", "1g", 0.5, 0, 0.5], ["Se", "2m", 0.2628, 0, 0.7131], ["Se", "2n", 0.2796, 0.5, 0.2906]], "relaxed_in": "r²SCAN+rVV10", "starting_structure": "a calculated one from the Alexandria database"}, "ground_state": {"method": "r²SCAN+rVV10", "program": "dft", "energy_above_hull_meV_per_atom": 0, "magnetic_order": "antiferromagnetic", "kind_of_order_is_decided_in_this_method": false}, "notes_on_the_results": {"notes": ["Every transition is moved up by 1.27 eV, which makes the least direct gap 2.17 eV, as in HSE06. The band gap in HSE06 is 2.06 eV, and without phonons nothing is absorbed between the two.", "The transition across r²SCAN+rVV10's least direct gap is forbidden or nearly so: its Kane energy 2|p|²/m is under 0.01 eV. The first transition at that point whose mean Kane energy is 1 eV or more lies 2.67 eV higher.", "Direct absorption that is under 1 per μm, but can still matter in a thick piece, begins at the least direct gap of 2.17 eV.", "Some polarisation reaches 1 per μm at 2.33 eV, and each has done so by 2.95 eV. But they don't all reach it at once until 3.15 eV.", "Up to 9 eV, the mean ε₂, smoothed by 0.1 eV, has peaks of 2.0 at 2.9 eV and 10 at 5.8 eV.", "The mean index rises by 0.1648 from 656 to 486 nm, for an Abbe number of 9.4, which doesn't count, since the crystal absorbs at or near those wavelengths.", "Sunlight (AM1.5G) offers 13.3 mA/cm² above the band gap of 2.06 eV, of which a film 500 nm thick on a mirror, with no reflection at its front, absorbs 6.7 by direct transitions. With only the radiative loss of a perfect absorber with that gap, a film's efficiency would be 10.7%. That is as uncertain as the absorption near the edge.", "The shift exceeds the gap that it corrects, so the strength of the absorption near the edge is uncertain. Where that absorption is strong, the index is uncertain too, even at long wavelengths. In a magnet one shift for all transitions is crude, and those within an ion's own shell, which colour many such crystals, are missing. With Pb and uranium, spin–orbit coupling could lower the edge by anything from almost nothing to about 1.2 eV, and no value from this spectrum is corrected for that. If p, d or f levels of Pb and uranium form a band edge, spin–orbit coupling mixes them, which can brighten a weak or forbidden transition, though not one that parity forbids, and can shrink the spread between polarisations. r²SCAN+rVV10 misplaces the f levels of uranium, so the transitions from or to them are unreliable.", "The remaining notes are on the crystal's structure and ground state.", "The magnetic order is undecided, since the lowest states are too close to rank with confidence."]}, "run_times": {"this_property": ["HSE06 single point with band energies, 2 runs (16 atoms, 18 k-points, bands at 7 k-points, spin-polarised): 9.6 to 43 min each on 16 vCPUs.", "PBEsol+U single point, 3 runs (16 atoms, 6 k-points, spin-polarised): 15 s to 2.3 min each on 4 vCPUs (Intel Xeon), summing to 3.2 min.", "PBEsol+U search for the lowest filling of the orbitals (16 atoms, 6 k-points, spin-polarised, light settings): 4.8 min on 4 vCPUs (AMD EPYC).", "r²SCAN+rVV10 single point with independent-particle optics (16 atoms, 80 k-points, 110 empty bands, k·p interpolation between the k-points, spin-polarised): 27 min on 32 vCPUs (Intel Xeon).", "r²SCAN+rVV10 single point with independent-particle optics (16 atoms, 80 k-points, 1 k-point for the optics, 50 empty bands, spin-polarised): 2.0 min on 16 vCPUs (AMD EPYC).", "Together these used 29 vCPU-hours."]}}